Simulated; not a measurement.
{"formula": "V4O7", "space_group": "P-1", "property": "sound speeds, the Debye temperature, and rough estimates of the thermal conductivity", "method": {"name": "Christoffel's equation for sound, starting from the crystal as relaxed in r²SCAN+U (U = 1 eV on V)", "program": "dft", "run_in": "r²SCAN+U", "by_quantity": ["Debye temperature, longitudinal speed of sound, transverse speed of sound: r²SCAN+U, from the elastic constants"], "in_general": "The elastic constants, from strained cells in the ground state's own method, give the speeds and the Debye temperature. Cahill's model gives the conductivity of a glass, and Slack's formula a rough one for the crystal, with no scattering calculated and the anharmonicity guessed from Poisson's ratio. In our test on 51 measured crystals, with r²SCAN's elastic constants, Slack's was typically off by a factor of 2.6, either way. The ground state's own program gives the stresses. Our own scripts fit the elastic constants to them, and apply the published formulas."}, "values": {"longitudinal_sound_speed_of_a_polycrystal_in_km/s": 8.51, "shear_sound_speed_of_a_polycrystal_in_km/s": 4.44, "Debye_mean_of_the_sound_speeds_in_km/s": 4.95, "highest_sound_speed_in_any_direction_in_km/s": 9.08, "lowest_sound_speed_in_any_direction_in_km/s": 3.73, "acoustic_impedance_of_a_polycrystal_in_MRayl": 39.9, "Debye_temperature_from_the_elastic_constants_in_K": 680, "least_lattice_thermal_conductivity_at_300_K_by_Cahill's_model_in_W/(m_K)": 1.49, "lattice_thermal_conductivity_at_300_K_by_Slack's_formula_in_W/(m_K)": 7.4}, "structure": {"cell": {"a": 5.553, "b": 6.854, "c": 6.966, "alpha": 63.31, "beta": 71.54, "gamma": 76.48}, "sites": [["V", "2i", 0.193, 0.0972, 0.2565], ["V", "2i", 0.1868, 0.102, 0.7542], ["V", "2i", 0.2754, 0.6319, 0.5925], ["V", "2i", 0.2776, 0.6259, 0.0893], ["O", "2i", 0.03, 0.1689, 0.0155], ["O", "2i", 0.0852, 0.4001, 0.2513], ["O", "2i", 0.1656, 0.7726, 0.302], ["O", "2i", 0.2008, 0.944, 0.5727], ["O", "2i", 0.3576, 0.3294, 0.5929], ["O", "2i", 0.4041, 0.525, 0.8496], ["O", "2i", 0.4528, 0.8902, 0.8708]], "relaxed_in": "r²SCAN+U (U = 1 eV on V)", "starting_structure": "a measured one from the Crystallography Open Database"}, "notes_on_the_results": {"notes": ["Sound, from the elastic constants by the DFT code's r²SCAN+U: in a polycrystal 8.51 km/s lengthwise and 4.44 in shear, from a bulk modulus of 217 GPa, a shear modulus of 92.4 GPa and a density of 4.69 g/cm³. Its acoustic impedance is 39.9 MRayl.", "The three waves' speeds in km/s are 8.57, 4.82 and 4.07 along a; 8.54, 4.47 and 4.17 along b; 8.75, 4.53 and 3.77 along c. Over all directions they range from 3.73 to 9.08.", "Debye temperature: 680 K, from a mean speed of 4.95 km/s, which is over the single crystal's directions and weights the slowest waves most.", "Cahill's model gives 1.49 W/(m K) at 300 K for the conductivity that its lattice would have as a glass, which is roughly the least that it could have.", "Slack's formula gives 7.4 W/(m K) at 300 K, for 22 atoms in the primitive cell and a Grüneisen parameter of 1.86, which is only guessed from Poisson's ratio, 0.31. No scattering of phonons was calculated."]}, "run_times": {"this_calculation": ["r²SCAN+U relaxation in a fixed cell for the elastic constants, 13 runs (22 atoms, 576 k-points, spin-polarised): from 7.3 min (1 step) to 40 min (9 steps) on 16 vCPUs, summing to 5.0 h."]}}